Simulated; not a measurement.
{"material": "Re on diamond(001)", "family": "contacts to diamond", "design": {"semiconductor": "diamond", "face": "(001)", "contact": "Re", "termination": null}, "name": "Re on diamond(001)", "semiconductor": "diamond", "semiconductor_face": "(001)", "contact": "Re", "contact_structure": "hcp", "contact_space_group": "P6_3/mmc", "spin": "none, so any magnetic order is left out", "terminating_element": null, "segregated_element": null, "method": "Periodic cells of alternating semiconductor and contact, each with two interfaces and its own orientation of the contact, which takes the strain. The learned potential PET-MAD chose each cell's endings and arrangement. Our DFT code then relaxed all but the semiconductor's middle in r²SCAN (PAW, 480 eV). A barrier joins r²SCAN's Fermi level to the bulk's HSE06 band edges through the electrostatic potential in that middle, with spin–orbit coupling in the valence edge. It and the interface energy are means of the cell's two interfaces. The interface energy is against the bulk semiconductor and the strained contact, whose strain energy is the learned potential's, at the chemical potentials given, which are in the middle of any range that is left free, and against the pure element for any added atoms. That with no reservoir has each cell at the potentials that favour it least, of those that the two crystals allow. A relaxation has settled once its forces are under 0.12 eV/Å and the next step promises under 0.03 eV, or once they are under 0.35 eV/Å and two steps have gained under 0.03 eV.", "check_against_measurements": {"summary": "This method failed its comparison with measurements on such contacts. Against published hole barriers of 38 contacts on bare or terminated diamond, it was 0.62 eV off (root mean square), and 0.31 eV too high on average. The difference between two contacts or terminations was 0.66 eV off, which ties with the 0.67 eV of predicting none. Compounds and interface energies are unchecked. That comparison came before terminated faces were made to keep their order, and a rerun of most of those cases was no better. The calculated gap is 5.30 eV, against a measured 5.47 (as quoted by Baumann and Nemanich, Journal of Applied Physics 83, 2072, 1998). So these values are this method's, and aren't known to be a real contact's.", "properties": {}}, "notes": ["with one cell, the barrier is that of the arrangement found, and another search could give a different one", "every interface is clean and at 0 K; the search lets the outer 3 to 4 Å of each crystal mix, which for a reactive metal can take up most or all of the contact, as that may be only 11 Å thick", "the search is short and can miss the lowest arrangement, and the barriers have no image lowering or band bending", "the k-mesh is shifted to leave out the zone's centre, so states at a band's very edge aren't sampled; a negative barrier means that the Fermi level lies in the band, and its size is rough", "VASP supplied the band edges' small steps from the k-mesh to the true extrema, and the spin–orbit shift"], "electron_barrier_eV": 4.26, "hole_barrier_eV": 1.04, "hse06_band_gap_eV": 5.3, "interface_energy_J_per_m2": 4.26, "interface_energy_with_no_reservoir_J_per_m2": 4.26, "values_are": "means over the cells", "cells_without_a_result": 0, "barrier_standard_error_eV": 0.14, "barrier_standard_error_is": "from the 0.14 eV by which such a contact's cells usually scatter", "chemical_potentials_against_the_elements_eV": {"C": 0.0, "Re": 0.0}, "cells": [{"contact_face": "(10-11)", "contact_strains_percent": [4.1, -1.8], "area_angstrom2": 57.1, "formula": "C183Re56", "electron_barrier_eV": 4.26, "hole_barrier_eV": 1.04, "interface_energy_J_per_m2": 4.26, "rough_electron_barriers_at_the_semiconductors_upper_and_lower_faces_from_the_field_in_its_middle_eV": [4.2, 4.31], "k_mesh": [6, 4, 1], "largest_force_eV_per_angstrom": 0.329, "relaxation_settled": true, "thickest_mixed_layer_angstrom": 0.0, "contact_atoms": 56, "contact_atoms_over_3.6_angstrom_from_the_semiconductors": 37, "structure_from_the_learned_potential": {"lattice_angstrom": [[2.518, 5.035, 0.0], [-10.071, 2.518, 0.0], [1.904, 1.686, 33.153]], "species": ["Re", "Re", "Re", "Re", "Re", "Re", "Re", "Re", "Re", "Re", "Re", "Re", "Re", "Re", "Re", "Re", "C", "C", "C", "C", "C", "C", "C", "C", "C", "C", "C", "C", "C", "C", "C", "C", "C", "C", "C", "C", "C", "C", "C", "C", "C", "C", "C", "C", "C", "C", "C", "C", "C", "C", "C", "C", "C", "C", "C", "C", "C", "C", "C", "C", "C", "C", "C", "C", "C", "C", "C", "C", "C", "C", "C", "C", "C", "C", "C", "C", "C", "C", "C", "C", "C", "C", "C", "C", "C", "C", "C", "C", "C", "C", "C", "C", "C", "C", "C", "C", "C", "C", "C", "C", "C", "C", "C", "C", "C", "C", "C", "C", "C", "C", "C", "C", "C", "C", "C", "C", "C", "C", "C", "C", "C", "C", "C", "C", "C", "C", "C", "C", "C", "C", "C", "C", "C", "C", "C", "C", "C", "C", "C", "C", "C", "C", "C", "C", "C", "C", "C", "C", "C", "C", "C", "C", "C", "C", "C", "C", "C", "C", "C", "C", "C", "C", "C", "C", "C", "C", "C", "C", "C", "C", "C", "C", "C", "C", "C", "C", "C", "C", "C", "C", "C", "C", "C", "C", "C", "C", "C", "C", "C", "C", "C", "C", "C", "C", "C", "C", "C", "C", "C", "Re", "Re", "Re", "Re", "Re", "Re", "Re", "Re", "Re", "Re", "Re", "Re", "Re", "Re", "Re", "Re", "Re", "Re", "Re", "Re", "Re", "Re", "Re", "Re", "Re", "Re", "Re", "Re", "Re", "Re", "Re", "Re", "Re", "Re", "Re", "Re", "Re", "Re", "Re", "Re"], "cartesian_positions_angstrom": [[-8.312, 3.12, -14.004], [-7.055, 5.652, -14.0], [-3.246, 1.897, -13.871], [-1.995, 4.434, -13.843], [-5.957, 1.859, -13.588], [-4.681, 4.342, -13.615], [0.271, 3.036, -13.588], [-0.944, 0.575, -13.523], [-6.827, 3.897, -11.952], [-5.328, 6.348, -11.838], [-0.281, 5.112, -11.69], [-7.99, 6.303, -11.714], [-1.87, 2.614, -11.663], [-9.344, 3.841, -11.574], [-2.966, 4.989, -11.493], [-4.562, 2.419, -11.499], [-4.968, 4.464, -10.951], [0.097, 3.164, -10.921], [-2.505, 1.186, -9.847], [-2.504, 3.784, -9.809], [-5.049, 1.29, -9.793], [-7.541, 3.331, -9.767], [-5.053, 6.764, -9.738], [-5.004, 3.749, -9.727], [-0.003, 3.857, -9.702], [-0.012, 0.75, -9.686], [-7.583, 6.716, -9.658], [-3.775, 1.26, -8.95], [-1.273, 1.185, -8.942], [-3.779, 6.364, -8.932], [-1.273, 3.803, -8.921], [-3.752, 3.749, -8.907], [-6.282, 3.728, -8.92], [-8.81, 3.684, -8.898], [-6.299, 6.386, -8.89], [1.244, 3.855, -8.853], [-6.3, 5.049, -8.067], [-1.251, 2.495, -8.052], [-8.803, 5.029, -8.059], [-3.774, 5.054, -8.039], [-3.769, 2.51, -8.008], [-1.274, 5.047, -8.01], [-6.256, 2.529, -7.964], [1.209, 5.043, -7.924], [-8.798, 2.518, -7.907], [-7.55, 5.032, -7.15], [0.002, 2.511, -7.149], [-5.031, 5.034, -7.153], [-2.52, 5.058, -7.128], [-2.511, 2.501, -7.14], [-5.02, 2.523, -7.098], [-7.532, 2.52, -7.074], [-0.032, 5.041, -7.085], [-0.011, 0.012, -7.076], [-7.558, 6.292, -6.227], [-2.515, 3.776, -6.25], [-7.544, 3.788, -6.224], [-5.029, 6.28, -6.23], [-5.022, 3.789, -6.227], [-0.017, 3.767, -6.228], [0.002, 1.271, -6.222], [-5.029, 1.265, -6.218], [-2.519, 1.262, -6.216], [-6.292, 6.288, -5.337], [-3.764, 3.781, -5.343], [-1.269, 3.773, -5.338], [-6.289, 3.785, -5.343], [-1.256, 1.265, -5.331], [-3.772, 1.264, -5.332], [-3.775, 6.291, -5.337], [1.253, 3.767, -5.342], [-8.806, 3.782, -5.335], [-6.296, 2.521, -4.456], [-3.777, 2.521, -4.448], [-1.259, 5.038, -4.449], [-3.776, 5.036, -4.451], [-8.809, 2.517, -4.449], [-6.288, 5.034, -4.448], [1.257, 5.034, -4.45], [-1.263, 2.518, -4.444], [1.256, 2.519, -4.446], [-7.553, 2.518, -3.561], [-7.553, 5.036, -3.561], [-5.036, 2.518, -3.561], [-5.036, 5.036, -3.561], [-2.518, 2.518, -3.561], [-2.518, 5.036, -3.561], [0.0, 0.0, -3.561], [0.0, 2.518, -3.561], [0.0, 5.036, -3.561], [-7.553, 3.777, -2.67], [-7.553, 6.294, -2.67], [-5.036, 3.777, -2.67], [-5.036, 6.294, -2.67], [-2.518, 3.777, -2.67], [-5.036, 1.259, -2.67], [0.0, 1.259, -2.67], [0.0, 3.777, -2.67], [-2.518, 1.259, -2.67], [-3.777, 6.294, -1.78], [-6.294, 3.777, -1.78], [-3.777, 1.259, -1.78], [-3.777, 3.777, -1.78], [-1.259, 1.259, -1.78], [-1.259, 3.777, -1.78], [-6.294, 6.294, -1.78], [-8.812, 3.777, -1.78], [1.259, 3.777, -1.78], [-6.294, 2.518, -0.89], [-6.294, 5.036, -0.89], [-3.777, 2.518, -0.89], [-3.777, 5.036, -0.89], [-1.259, 2.518, -0.89], [-1.259, 5.036, -0.89], [-8.812, 2.518, -0.89], [1.259, 2.518, -0.89], [1.259, 5.036, -0.89], [-2.518, 5.036, 0.0], [-5.036, 2.518, 0.0], [0.0, 5.036, 0.0], [-2.518, 2.518, 0.0], [0.0, 0.0, 0.0], [0.0, 2.518, 0.0], [-5.036, 5.036, 0.0], [-7.553, 2.518, 0.0], [-7.553, 5.036, 0.0], [-2.518, 6.294, 0.89], [-5.036, 3.777, 0.89], [-2.518, 1.259, 0.89], [-2.518, 3.777, 0.89], [0.0, 1.259, 0.89], [0.0, 3.777, 0.89], [-5.036, 6.294, 0.89], [-7.553, 3.777, 0.89], [-7.553, 6.294, 0.89], [-1.259, 3.777, 1.78], [-3.777, 1.259, 1.78], [1.259, 3.777, 1.78], [-1.259, 1.259, 1.78], [-6.294, 6.294, 1.78], [-8.812, 3.777, 1.78], [-3.777, 3.777, 1.78], [-3.777, 6.294, 1.78], [-6.294, 3.777, 1.78], [-1.259, 5.036, 2.67], [-3.777, 2.518, 2.67], [1.259, 5.036, 2.67], [-1.259, 2.518, 2.67], [-8.812, 2.518, 2.67], [1.259, 2.518, 2.67], [-3.777, 5.036, 2.67], [-6.294, 2.518, 2.67], [-6.294, 5.036, 2.67], [0.0, 2.518, 3.561], [0.0, 5.036, 3.561], [-7.553, 5.036, 3.561], [0.0, 0.0, 3.561], [-5.036, 5.036, 3.561], [-7.553, 2.518, 3.561], [-2.518, 2.518, 3.561], [-2.518, 5.036, 3.561], [-5.036, 2.518, 3.561], [-7.54, 3.776, 4.415], [-0.013, 1.256, 4.413], [-5.012, 3.779, 4.426], [-2.53, 1.261, 4.433], [-2.51, 3.77, 4.461], [-2.53, 6.303, 4.467], [0.01, 3.774, 4.474], [-5.038, 6.3, 4.483], [-7.552, 6.291, 4.488], [-8.822, 3.775, 5.242], [-6.24, 3.782, 5.274], [-1.291, 1.254, 5.294], [-3.788, 1.265, 5.334], [-3.768, 3.779, 5.342], [-1.246, 3.76, 5.358], [-3.795, 6.314, 5.384], [1.269, 3.758, 5.4], [-6.295, 6.306, 5.408], [-8.818, 4.933, 6.217], [-8.815, 2.606, 6.233], [-1.282, 5.057, 6.233], [1.242, 5.087, 6.245], [-6.273, 4.985, 6.247], [-6.276, 2.594, 6.245], [-1.256, 2.454, 6.257], [-3.777, 2.529, 6.263], [-3.774, 5.036, 6.293], [-7.551, 4.598, 6.986], [-7.532, 2.998, 6.997], [-0.034, 5.066, 7.06], [0.013, 2.048, 7.06], [-0.022, 0.448, 7.095], [-2.504, 2.501, 7.106], [-2.518, 5.025, 7.13], [-5.05, 2.597, 7.143], [-5.031, 4.848, 7.158], [-0.074, 4.351, 8.289], [-2.993, 1.382, 8.804], [-2.079, 3.834, 8.805], [-8.286, 2.408, 8.845], [-3.148, 6.256, 8.902], [-7.042, 5.138, 8.926], [-4.749, 3.765, 8.962], [0.319, 2.455, 9.148], [1.788, 4.95, 9.248], [-6.58, 3.261, 10.783], [-5.241, 5.807, 10.819], [-0.34, 4.469, 10.879], [-1.581, 1.919, 10.884], [-3.038, 4.387, 11.13], [-4.306, 1.882, 11.136], [-8.0, 5.666, 11.238], [-9.267, 3.171, 11.259], [-3.732, 6.492, 12.931], [1.28, 5.225, 12.971], [-4.991, 3.953, 12.942], [0.04, 2.71, 12.968], [-1.389, 5.136, 13.264], [-6.397, 6.387, 13.284], [-2.644, 2.626, 13.267], [-7.644, 3.866, 13.302], [-3.356, 4.669, 15.031], [-8.4, 5.918, 15.034], [-4.612, 2.15, 15.026], [-9.658, 3.4, 15.033], [-1.02, 3.328, 15.39], [-6.045, 4.595, 15.391], [-2.277, 0.814, 15.384], [-7.302, 2.076, 15.389], [-2.992, 2.863, 17.158], [-8.069, 4.137, 17.128], [-1.732, 5.386, 17.155], [-6.802, 6.652, 17.139], [-0.656, 1.535, 17.48], [-5.665, 2.772, 17.445], [0.603, 4.041, 17.483], [-4.4, 5.284, 17.452]]}, "structure_relaxed_in_r2scan": {"lattice_angstrom": [[2.518, 5.035, 0.0], [-10.071, 2.518, 0.0], [1.876, 1.69, 33.299]], "species": ["Re", "Re", "Re", "Re", "Re", "Re", "Re", "Re", "Re", "Re", "Re", "Re", "Re", "Re", "Re", "Re", "C", "C", "C", "C", "C", "C", "C", "C", "C", "C", "C", "C", "C", "C", "C", "C", "C", "C", "C", "C", "C", "C", "C", "C", "C", "C", "C", "C", "C", "C", "C", "C", "C", "C", "C", "C", "C", "C", "C", "C", "C", "C", "C", "C", "C", "C", "C", "C", "C", "C", "C", "C", "C", "C", "C", "C", "C", "C", "C", "C", "C", "C", "C", "C", "C", "C", "C", "C", "C", "C", "C", "C", "C", "C", "C", "C", "C", "C", "C", "C", "C", "C", "C", "C", "C", "C", "C", "C", "C", "C", "C", "C", "C", "C", "C", "C", "C", "C", "C", "C", "C", "C", "C", "C", "C", "C", "C", "C", "C", "C", "C", "C", "C", "C", "C", "C", "C", "C", "C", "C", "C", "C", "C", "C", "C", "C", "C", "C", "C", "C", "C", "C", "C", "C", "C", "C", "C", "C", "C", "C", "C", "C", "C", "C", "C", "C", "C", "C", "C", "C", "C", "C", "C", "C", "C", "C", "C", "C", "C", "C", "C", "C", "C", "C", "C", "C", "C", "C", "C", "C", "C", "C", "C", "C", "C", "C", "C", "C", "C", "C", "C", "C", "C", "Re", "Re", "Re", "Re", "Re", "Re", "Re", "Re", "Re", "Re", "Re", "Re", "Re", "Re", "Re", "Re", "Re", "Re", "Re", "Re", "Re", "Re", "Re", "Re", "Re", "Re", "Re", "Re", "Re", "Re", "Re", "Re", "Re", "Re", "Re", "Re", "Re", "Re", "Re", "Re"], "cartesian_positions_angstrom": [[-8.297, 3.172, -14.01], [-7.026, 5.73, -14.027], [-3.224, 1.886, -13.928], [-1.916, 4.456, -13.892], [-5.917, 1.849, -13.598], [-4.64, 4.311, -13.649], [0.3, 2.992, -13.67], [-0.94, 0.585, -13.604], [-6.791, 3.931, -11.957], [-5.294, 6.339, -11.843], [-0.215, 5.08, -11.721], [-7.961, 6.295, -11.723], [-1.838, 2.621, -11.746], [-9.269, 3.849, -11.584], [-2.943, 4.951, -11.547], [-4.498, 2.476, -11.42], [-4.963, 4.517, -10.913], [0.058, 3.134, -10.909], [-2.502, 1.203, -9.86], [-2.509, 3.8, -9.806], [-5.057, 1.27, -9.811], [-7.53, 3.331, -9.756], [-5.054, 6.774, -9.735], [-5.011, 3.783, -9.709], [-0.003, 3.805, -9.686], [-0.0, 0.749, -9.702], [-7.576, 6.71, -9.672], [-3.776, 1.25, -8.969], [-1.27, 1.19, -8.953], [-3.777, 6.362, -8.938], [-1.275, 3.79, -8.918], [-3.748, 3.759, -8.906], [-6.28, 3.736, -8.91], [-8.806, 3.675, -8.896], [-6.302, 6.382, -8.891], [1.246, 3.834, -8.862], [-6.305, 5.054, -8.066], [-1.246, 2.49, -8.047], [-8.812, 5.015, -8.066], [-3.781, 5.062, -8.042], [-3.76, 2.506, -8.017], [-1.272, 5.042, -8.012], [-6.254, 2.526, -7.966], [1.211, 5.039, -7.943], [-8.802, 2.511, -7.909], [-7.558, 5.035, -7.155], [0.004, 2.503, -7.147], [-5.034, 5.044, -7.152], [-2.524, 5.052, -7.135], [-2.509, 2.501, -7.141], [-5.013, 2.516, -7.108], [-7.533, 2.52, -7.08], [-0.027, 5.039, -7.096], [-0.014, 0.006, -7.079], [-7.56, 6.286, -6.228], [-2.518, 3.776, -6.247], [-7.537, 3.788, -6.226], [-5.033, 6.29, -6.224], [-5.027, 3.787, -6.24], [-0.01, 3.766, -6.235], [-0.007, 1.262, -6.22], [-5.03, 1.26, -6.223], [-2.523, 1.261, -6.222], [-6.295, 6.29, -5.336], [-3.775, 3.783, -5.347], [-1.263, 3.772, -5.347], [-6.284, 3.782, -5.338], [-1.263, 1.262, -5.334], [-3.775, 1.262, -5.335], [-3.775, 6.288, -5.337], [1.254, 3.765, -5.343], [-8.809, 3.786, -5.343], [-6.294, 2.517, -4.45], [-3.778, 2.521, -4.451], [-1.259, 5.035, -4.452], [-3.772, 5.035, -4.448], [-8.812, 2.523, -4.453], [-6.292, 5.035, -4.447], [1.258, 5.031, -4.452], [-1.263, 2.518, -4.449], [1.258, 2.516, -4.447], [-7.553, 2.518, -3.561], [-7.553, 5.036, -3.561], [-5.036, 2.518, -3.561], [-5.036, 5.036, -3.561], [-2.518, 2.518, -3.561], [-2.518, 5.036, -3.561], [0.0, 0.0, -3.561], [0.0, 2.518, -3.561], [0.0, 5.036, -3.561], [-7.553, 3.777, -2.67], [-7.553, 6.294, -2.67], [-5.036, 3.777, -2.67], [-5.036, 6.294, -2.67], [-2.518, 3.777, -2.67], [-5.036, 1.259, -2.67], [0.0, 1.259, -2.67], [0.0, 3.777, -2.67], [-2.518, 1.259, -2.67], [-3.777, 6.294, -1.78], [-6.294, 3.777, -1.78], [-3.777, 1.259, -1.78], [-3.777, 3.777, -1.78], [-1.259, 1.259, -1.78], [-1.259, 3.777, -1.78], [-6.294, 6.294, -1.78], [-8.812, 3.777, -1.78], [1.259, 3.777, -1.78], [-6.294, 2.518, -0.89], [-6.294, 5.036, -0.89], [-3.777, 2.518, -0.89], [-3.777, 5.036, -0.89], [-1.259, 2.518, -0.89], [-1.259, 5.036, -0.89], [-8.812, 2.518, -0.89], [1.259, 2.518, -0.89], [1.259, 5.036, -0.89], [-2.518, 5.036, 0.0], [-5.036, 2.518, 0.0], [0.0, 5.036, 0.0], [-2.518, 2.518, 0.0], [0.0, 0.0, 0.0], [0.0, 2.518, 0.0], [-5.036, 5.036, 0.0], [-7.553, 2.518, 0.0], [-7.553, 5.036, 0.0], [-2.518, 6.294, 0.89], [-5.036, 3.777, 0.89], [-2.518, 1.259, 0.89], [-2.518, 3.777, 0.89], [0.0, 1.259, 0.89], [0.0, 3.777, 0.89], [-5.036, 6.294, 0.89], [-7.553, 3.777, 0.89], [-7.553, 6.294, 0.89], [-1.259, 3.777, 1.78], [-3.777, 1.259, 1.78], [1.259, 3.777, 1.78], [-1.259, 1.259, 1.78], [-6.294, 6.294, 1.78], [-8.812, 3.777, 1.78], [-3.777, 3.777, 1.78], [-3.777, 6.294, 1.78], [-6.294, 3.777, 1.78], [-1.259, 5.036, 2.67], [-3.777, 2.518, 2.67], [1.259, 5.036, 2.67], [-1.259, 2.518, 2.67], [-8.812, 2.518, 2.67], [1.259, 2.518, 2.67], [-3.777, 5.036, 2.67], [-6.294, 2.518, 2.67], [-6.294, 5.036, 2.67], [0.0, 2.518, 3.561], [0.0, 5.036, 3.561], [-7.553, 5.036, 3.561], [0.0, 0.0, 3.561], [-5.036, 5.036, 3.561], [-7.553, 2.518, 3.561], [-2.518, 2.518, 3.561], [-2.518, 5.036, 3.561], [-5.036, 2.518, 3.561], [-7.544, 3.777, 4.411], [-0.015, 1.259, 4.416], [-5.015, 3.78, 4.43], [-2.534, 1.263, 4.44], [-2.507, 3.77, 4.462], [-2.529, 6.304, 4.467], [0.009, 3.77, 4.479], [-5.042, 6.298, 4.483], [-7.552, 6.288, 4.488], [-8.821, 3.773, 5.245], [-6.255, 3.78, 5.272], [-1.294, 1.251, 5.301], [-3.792, 1.27, 5.342], [-3.762, 3.778, 5.336], [-1.245, 3.759, 5.367], [-3.792, 6.312, 5.38], [1.271, 3.755, 5.407], [-6.299, 6.303, 5.407], [-8.81, 4.928, 6.231], [-8.818, 2.6, 6.22], [-1.279, 5.056, 6.239], [1.25, 5.075, 6.246], [-6.272, 4.979, 6.247], [-6.287, 2.594, 6.233], [-1.256, 2.457, 6.271], [-3.778, 2.549, 6.272], [-3.763, 5.037, 6.288], [-7.548, 4.6, 7.024], [-7.546, 2.947, 7.01], [-0.019, 5.036, 7.049], [0.02, 2.038, 7.082], [-0.017, 0.432, 7.088], [-2.503, 2.512, 7.128], [-2.507, 5.022, 7.142], [-5.059, 2.603, 7.119], [-5.022, 4.846, 7.116], [-0.075, 4.322, 8.27], [-2.968, 1.348, 8.763], [-2.095, 3.892, 8.896], [-8.295, 2.534, 8.9], [-2.946, 6.456, 8.845], [-7.06, 5.243, 8.935], [-4.749, 4.0, 8.941], [0.309, 2.501, 9.184], [1.813, 4.954, 9.277], [-6.531, 3.389, 10.849], [-5.145, 5.989, 10.874], [-0.318, 4.528, 10.944], [-1.606, 1.98, 10.94], [-3.069, 4.434, 11.203], [-4.338, 1.945, 11.233], [-7.987, 5.678, 11.306], [-9.27, 3.236, 11.345], [-3.664, 6.584, 13.073], [1.262, 5.291, 13.061], [-4.974, 4.077, 13.043], [0.047, 2.759, 13.017], [-1.395, 5.146, 13.299], [-6.36, 6.448, 13.352], [-2.633, 2.644, 13.321], [-7.587, 3.91, 13.387], [-3.366, 4.704, 15.153], [-8.382, 5.941, 15.086], [-4.591, 2.188, 15.151], [-9.668, 3.445, 15.112], [-1.006, 3.342, 15.438], [-6.021, 4.632, 15.494], [-2.296, 0.836, 15.447], [-7.306, 2.106, 15.482], [-2.978, 2.925, 17.257], [-8.098, 4.175, 17.217], [-1.747, 5.442, 17.31], [-6.82, 6.676, 17.232], [-0.653, 1.502, 17.533], [-5.644, 2.764, 17.537], [0.572, 4.031, 17.539], [-4.419, 5.293, 17.572]]}}], "run_times": ["structure search with the learned potential PET-MAD, 3 runs (190 to 239 atoms): 1,179 to 2,238 s each on 16 vCPUs (AMD EPYC).", "r²SCAN relaxation in our DFT code (239 atoms): 542 s on 16 vCPUs (AMD EPYC).", "r²SCAN single point in our DFT code (239 atoms): 1,163 s on 16 vCPUs (AMD EPYC)."]}